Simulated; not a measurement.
{"formula": "Y12Fe6Bi", "space_group": "Im-3", "property": "magnetocrystalline anisotropy and orbital moments", "method": {"name": "r²SCAN with spin–orbit coupling, by second variation with a local stand-in for r²SCAN's exchange–correlation kernel in the spins' response", "program": "dft", "known_error": "We haven't tested its orbital moments against measurements."}, "notes": ["Orbital moments are means over a site's atoms, within atomic spheres, in second variation, and positive where parallel to the atom's spin.", "The finest k-mesh has 125 points, with 256 empty bands and a smearing of 0.1 eV.", "The remaining notes are on the crystal's structure and ground state.", "r²SCAN puts the magnetic metals Cr, Fe and Co too low in energy beside many of their compounds, so one that has been made can seem unstable, most of all where that element is among its competing phases.", "r²SCAN can give a metal moments that are too large, or that the real one lacks, and can choose the wrong order."], "structure": {"cell": {"a": 9.87}, "sites": [["Y", "24g", 0, 0.196, 0.2996], ["Fe", "12e", 0.1098, 0, 0.5], ["Bi", "2a", 0, 0, 0]], "relaxed_in": "r²SCAN", "starting_structure": "a calculated one from the Alexandria database"}, "values": {"anisotropy_constant_MJ_per_m3": null, "spin_magnetisation_T": 0.21, "orbital_moments_μB": {"spins along a": {"Y": -0.003, "Fe": 0.041}}}, "ground_state": {"method": "r²SCAN", "program": "dft", "energy_above_hull_meV_per_atom": 98, "magnetic_order": "ferromagnetic"}, "notes_on_the_results": {"notes": ["Spin–orbit coupling is added to the collinear state by second variation. In r²SCAN the spin moments within atomic spheres are Y −0.14, Fe 2.21 μB.", "The crystal and its order are cubic, so to second order in the coupling no direction is favoured. The fourth-order constant that is left isn't calculated. In a metal it is usually some hundredths of a MJ/m³, but can be much more where an atom has a large orbital moment."]}, "run_times": {"this_property": ["r²SCAN single point with force-theorem magnetic anisotropy (19 atoms, 5×5×5 k-mesh, spin-polarised): 77 s on 16 vCPUs (Intel Xeon)."]}}